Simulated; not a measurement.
{"formula": "Sr3Ga2P4", "space_group": "C2/c", "property": "surface energy and band edges", "of": {"face": "(1 1 0)", "termination": "GaP, with Sr at 0.17 Å beneath it as cut"}, "method": {"name": "r²SCAN on a slab, with HSE06 for the band edges that are marked so", "program": "dft", "known_error": "In our tests on ten faces, ionisation energies were on average 0.4 eV off in HSE06 and 0.8 in r²SCAN, and up to 1.1 and 1.7 too low (MgO), and seven faces' affinities 0.3 and 0.4 eV off on average, and up to 0.9 and 1.2; the surface energy is untested."}, "notes": ["The cut breaks 10.8 Sr–P (3.00 to 3.03 Å) and 3.6 Ga–P (2.45 Å) bonds per nm², for the two new faces together.", "The slab is bare and stoichiometric. A learned potential (PET-OMat) chose its cut and starting positions, from which r²SCAN relaxed it, with its middle held. A reconstruction may have been missed.", "The remaining notes are on the crystal's structure and ground state.", "The gap in r²SCAN is typically 20 to 30% too narrow, by our tests."], "caution": "The crystal's structure or ground state is in some doubt; see the notes after the results.", "values": {"surface_energy_J_per_m2": 0.71, "ionisation_energy_eV": 3.73, "electron_affinity_eV": 2.31, "ionisation_energy_hse06_eV": 3.92, "electron_affinity_hse06_eV": 2.15, "gap_at_face_eV": 1.43, "tensile_surface_stress_averaged_over_directions_N_per_m": 0.9, "outer_atoms_move_out_from_slab_middle_A": {"Ga": -0.45, "P": 0.15}}, "structure": {"cell": {"a": 13.201, "b": 10.219, "c": 6.661, "beta": 90.41}, "sites": [["Sr", "4e", 0, 0.1003, 0.25], ["Sr", "8f", 0.1235, 0.3712, 0.5393], ["Ga", "8f", 0.2037, 0.1205, 0.9174], ["P", "8f", 0.1194, 0.3231, 0.0224], ["P", "8f", 0.1581, 0.0817, 0.5757]], "relaxed_in": "r²SCAN", "starting_structure": "a calculated one from the Materials Project", "slab": {"atoms": 54, "thickness_A": 24.2, "surface_cell": {"a": 6.66, "b": 8.35, "gamma": 89.7}}}, "ground_state": {"method": "r²SCAN", "program": "dft", "energy_above_hull_meV_per_atom": 0, "magnetic_order": "none"}, "notes_on_the_results": {"notes": ["Another cut of this face gives 0.72 J/m².", "The remaining notes are on the crystal's structure and ground state.", "Learned potentials relaxed some other structures of this formula and put them higher, and DFT didn't calculate them, so one may still be lower."]}, "run_times": {"this_property": ["The learned potential PET-OMat, first guess at the structure, which DFT may not use (18 atoms): 8 s on 4 vCPUs (AMD EPYC).", "The learned potential PET-OMat, screening and relaxations of candidate slabs, 3 runs (at most 128 atoms): from 70 s (1 face) to 9.8 min (14 faces) on 16 vCPUs (AMD EPYC), summing to 12 min.", "r²SCAN relaxation in a fixed cell, 8 runs (cell with vacuum): from 19 s (36 atoms, 6 k-points, 5 steps) to 97 s (108 atoms, 4 k-points, 5 steps) on 16 vCPUs (AMD EPYC), summing to 6.6 min.", "r²SCAN single point, 17 runs: from 15 s (36 atoms, 12 k-points, cell with vacuum) to 7.7 min (108 atoms, 28 k-points, cell with vacuum) on 16 vCPUs (AMD EPYC), summing to 26 min.", "r²SCAN single point, 5 runs: from 12 s (18 atoms, 36 k-points) to 43 s (36 atoms, 4 k-points, cell with vacuum) on 4 vCPUs (AMD EPYC), summing to 2.3 min.", "r²SCAN single point with band energies, 4 runs (cell with vacuum): from 62 s (54 atoms, 12 k-points, bands at 20 k-points) to 6.9 min (108 atoms, 6 k-points, bands at 17 k-points) on 16 vCPUs (AMD EPYC), summing to 12 min.", "r²SCAN single point with band energies, 2 runs (18 atoms, bands at 1 k-point): 12 s (16 k-points) and 18 s (36 k-points) on 4 vCPUs (AMD EPYC).", "HSE06 single point with band energies (18 atoms, 36 k-points, bands at 4 k-points): 30 s on 32 vCPUs (AMD EPYC).", "HSE06 single point (72 atoms, 2 k-points, cell with vacuum): 41 min on 32 vCPUs (AMD EPYC).", "HSE06 single point, 3 runs (cell with vacuum): from 9.2 min (36 atoms, 4 k-points) to 28 min (72 atoms, 2 k-points) on 16 vCPUs (AMD EPYC), summing to 49 min.", "Together these used 51 vCPU-hours.", "These runs were for 5 cuts of its faces together."]}}